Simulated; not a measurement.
{"formula": "HfO2", "space_group": "P2_1/c", "property": "point defect", "of": {"defect": "Na on Hf's site"}, "method": {"name": "r²SCAN supercell at one k-point, searched from several starting structures in PBEsol, relaxed in VASP, given its energies by single points in our DFT code, corrected for its size, and set against HSE06's band edges, with VASP's changes of energy in a larger supercell of 144 atoms", "program": "VASP 6.6.1 for the supercells' structures, with our DFT code for their energies, our DFT code for the band edges and the permittivity, and pydefect 0.10.1 for the correction", "known_error": "This sort of defect wasn't checked systematically, but donors' levels deeper than 0.1 eV were 0.4 eV from measured ones on average, and anion vacancies' 0.6 eV, and localised holes were up to 0.8 eV too deep; formation energies were 0.5 eV off for Schottky and Frenkel pairs, nearly all in halides, and a like calculation of neutral oxygen vacancies was 0.8 eV off; those tests had no larger supercell. All those tests but the oxygen vacancies' had VASP's energies for the supercells, and not our DFT code's. The cells weren't relaxed again in our DFT code, which would usually change the energies only slightly. A capture's relaxation and emission peak are more sensitive to that."}, "notes": ["Charges from +1 to −3 were calculated, in a supercell of 72 atoms whose images lie 9.5 Å apart. There, at one mean-value k-point, away from Γ, VASP relaxed 55 defect structures with PBEsol, and then, with r²SCAN, the best at each charge that the defect held. A relaxation stops, often at its first step in the second functional, once it is predicted to gain under 4 meV more in the first or 8 meV in the second, and that gain is counted. One that runs out of steps may have up to 50 meV left. The size correction (after Kumagai and Oba) uses a static permittivity of 15 to 20 by axis.", "The remaining notes are on the crystal's structure and ground state.", "The gap in r²SCAN is typically 20 to 30% too narrow, by our tests."], "caution": "Some of these results are doubtful; see the notes after them.", "values": {"host_band_gap_eV": 5.69, "stable_charges": null, "transition_levels": [{"charges": "0/-1", "above_valence_band_eV": null, "below_conduction_band_eV": null}, {"charges": "-1/-2", "above_valence_band_eV": null, "below_conduction_band_eV": null}, {"charges": "-2/-3", "above_valence_band_eV": 1.63, "below_conduction_band_eV": 4.06, "kind": "hole localised at the defect"}], "formation_energy_with_fermi_level_at_valence_band_top_eV": {"0": null, "-1": 6.08, "-2": 7.37, "-3": 8.99}, "formation_energy_with_fermi_level_in_mid_gap_eV": 0.46, "growth_for_these_energies": {"favours_the_defect": "most", "chemical_potentials_from_elements_at_0_K_eV": {"Na": -2.29, "Hf": -9.21}, "in_equilibrium_with": ["O₂ gas at 1000 K and 1 bar", "solid Na₂HfO₃ (structure by analogy)"]}, "unpaired_electrons": {"-1": 0, "-2": 1, "-3": 0}, "capture_of_a_carrier": {"charge_before": -2, "captures": "electron", "zero_phonon_line_eV": 4.06, "relaxation_energy_eV": 1.39, "mean_phonon_energy_meV": 58, "huang_rhys_factor": 24.1, "classical_barrier_to_nonradiative_capture_eV": 1.28, "emission_peak_if_radiative_eV": 2.67, "emission_width_at_300_K_eV": 0.74}}, "structure": {"cell": {"a": 5.115, "b": 5.181, "c": 5.296, "beta": 99.48}, "sites": [["Hf", "4e", 0.2238, 0.0419, 0.2918], ["O", "4e", 0.0519, 0.7424, 0.5216], ["O", "4e", 0.4302, 0.1667, 0.6556]], "relaxed_in": "r²SCAN", "starting_structure": "a measured one from the Crystallography Open Database"}, "ground_state": {"method": "r²SCAN", "program": "our DFT code", "energy_above_hull_meV_per_atom": 0, "magnetic_order": "none"}, "notes_on_the_results": {"notes": ["Aligned by the mean electrostatic potential, HSE06's valence-band top lies 0.69 eV below r²SCAN's, and its conduction-band bottom 0.45 eV above r²SCAN's, whose gap is 4.55 eV with the supercell's settings. These values leave out spin–orbit coupling, which hardly changes the ground state's gap. Unless it is said below, a deep level stays put while those edges move, so its depth changes by that edge's shift.", "The formation energies and levels are from single points in our DFT code with r²SCAN, at the same k-point, on the structures that VASP relaxed: the perfect cell's and the defect's at charges of +1, 0, −1, −2 and −3, and also as the trapped hole distorts it. The elements' energies are our DFT code's too, as the chemical potentials are. The structures, the spins, the orbitals that decide which states count, the changes in the larger supercell and the relaxation that follows a capture are VASP's. So are r²SCAN's own gap and band edges above, and the energy by which the perfect crystal traps a carrier, which therefore compares only roughly with the energies here.", "With r²SCAN, VASP also relaxed the states that are stable or nearly so in a larger supercell, of 144 atoms whose images lie 12.4 Å apart, and corrected them likewise. That changed their energies by +0.03 eV at +1, +0.08 eV at −1, +0.02 eV at −2 with the hole trapped and +0.05 eV at −3. The results include those changes, while the structures, the relaxation that follows a capture and any other state's energy are the first cell's. Counting from the valence-band top, the first cell alone gave (+1/−1) unsettled at 0.89 eV; (−1/−2) unsettled at 1.34 eV; (−2/−3) at 1.60 eV.", "The level (0/−1) isn't settled: at a charge of 0, its hole might trap itself in so polar a crystal, and no distortion that would trap it was calculated. Whatever that state's energy, the charges +1 and −1 cross 0.91 eV above the valence-band top and 4.77 eV below the conduction-band bottom, so the acceptor level is at least that deep. The level (−1/−2) isn't settled, since if the localised hole comes out too deep, it comes out too near the valence band. The crossing (−1/−3) doesn't depend on that, and lies 1.46 eV above the valence-band top. At the level (−2/−3) the hole is localised on a single O (one with 2 Hf and 1 Na neighbours). Its energy is taken from the orbital that it empties, in the distorted cell with that orbital filled, since r²SCAN would spread it out, and moves with the valence-band top from r²SCAN to HSE06.", "At a charge of −3, it has 7 O at 2.18 to 2.46 Å, where Hf had 7 O at 2.04 to 2.25 Å. At a charge of −1, it has 7 O at 2.18 to 2.41 Å, where Hf had 7 O at 2.04 to 2.25 Å, and one O atom has moved 0.9 Å off its site, and two O have formed a bond of 1.50 Å. At a charge of +1, it has 5 O at 2.04 to 2.18 Å, where Hf had 7 O at 2.04 to 2.25 Å (of which 2 O are now 2.52 to 2.57 Å away), and lies 0.7 Å off the site, and one O atom has moved 1.4 Å off its site, and two O have formed a bond of 1.42 Å. At a charge of −2 the defect has the localised hole. 60% of its orbital is on one O, with 23% on another O nearby. The first O's 2 bonds to Hf, of 1.93 to 2.00 Å, lengthen by 0.09 Å, and its bond to Na, of 2.18 Å, lengthens by 0.15 Å. The O moves 0.23 Å relative to those neighbours.", "At a charge of −2 the defect can capture an electron from the conduction-band bottom, which frees 4.06 eV. The atoms then move, by 3.2 amu^½ Å in mass-weighted distance, and give 1.39 eV to phonons, so the emission peaks at 2.67 eV. Of that relaxation, 0.30 eV is the correction for the cell's size, mostly for the ions' polarisation beyond it. The motion and its forces are only those within the cell. By the forces that set off that motion, the phonons' mean energy is 58 meV, and so the Huang–Rhys factor is 24. That makes the band 0.67 eV wide at half its height in the cold, and 0.74 eV at 300 K. The two states' parabolas cross 1.3 eV up, which is the classical barrier to capture without light. Any error in HSE06's gap passes into these energies. Stiff modes rule the phonons' mean energy, so the Huang–Rhys factor is a lower bound. In our tests in GaN, this method's emission peaks were 0.15 to 0.9 eV too low.", "These further numbers aren't settled. A state at a charge of 0 isn't counted, since this method can't put a further, loosely held hole on the same footing as the trapped first one. If it is counted, then by r²SCAN's own states, at +1, 0, −1, −2 and −3, without the trapped one, (+1/0) lies 0.37 eV above the valence-band top, (0/−3) lies 1.46 eV above the valence-band top and the metastable (0/−1) lies 1.46 eV above the valence-band top.", "By this method a hole also traps itself in the perfect crystal, by 0.40 eV, so no more than the rest of its depth binds it to the defect. Whether a charge more positive than 0 is stable isn't known, since that turns on an energy that this method can't give.", "These numbers aren't settled, and are only for information. The charges that came out stable are +1, −1, −2 and −3. With the Fermi level at the valence-band top, the formation energy came out at 4.26 eV at a charge of +1 and 5.97 eV or less at 0. A bound isn't a run's energy, but that of the next charge with a weakly bound carrier added. Counted from the valence-band top, the runs put the level (+1/−1) at 0.91 eV and the level (−1/−2) at 1.28 eV.", "O₂ is taken as no richer than at 1000 K and 1 bar, and all else is at 0 K. With the Fermi level less than 2.69 eV below the conduction-band bottom its energy is below zero, so it would form until it had pushed the Fermi level back.", "The charge −2 is stable by only 0.17 eV, which is within this method's error, so it may not be stable at all. This Na has no valence electron left to give once the defect's charge is −3, so at −1 and +1 the further holes are on the host's atoms. Only the nearest neighbours are listed, so longer bonds may be left out. HSE06 often makes so wide a gap too narrow, by a few tenths of an eV or, in the widest, by over 2 eV, so levels may lie further from one edge or both than is given, and one just inside the true gap may be missed. The edges' error also passes into the formation energies of charged states, and of those with a shallow or localised carrier.", "The functionals HSE06 and DD-RSH-CAM agree that this defect can turn positive (a donor level) or negative (an acceptor level), and that it is stable at a charge of +1, 0, −1 and −3. A level counts here however deep it is, and needn't dope the crystal. Further charges may be stable in DD-RSH-CAM. The defect has no settled list of charges in r²SCAN. Of the levels that can be compared, (+1/0) differs most: HSE06 and DD-RSH-CAM put it 11% and 20% of the way up their gaps, and differ by 9% of the gap. Levels that aren't settled in r²SCAN are left out of this comparison, and the functionals may differ more on those. These results aren't independent: each hybrid starts from r²SCAN's structures and spins and tries no other charge, and r²SCAN takes HSE06's band edges. The programs differ too, since r²SCAN's energies are our DFT code's and a hybrid's are VASP's, which can account for part of any disagreement. In r²SCAN, the two programs put this defect's levels up to 0.08 eV apart, or 1.4% of the gap."]}, "run_times": {"this_property": ["Our DFT code, r²SCAN single point, 8 runs: from 15 s (12 atoms, 72 k-points) to 2.2 min (72 atoms, 1 k-point, spin-polarised, charged cell) on 4 vCPUs (Intel Xeon), summing to 9.9 min.", "Our DFT code, HSE06 single point with band energies (12 atoms, 40 k-points, bands at 5 k-points): 63 s on 16 vCPUs (Intel Xeon).", "Our DFT code, r²SCAN single point with band energies, 2 runs (12 atoms, 126 k-points): 9 s (bands at 16 k-points) and 15 s (bands at 4 k-points) on 4 vCPUs (Intel Xeon).", "Our DFT code, r²SCAN DFPT Γ-point phonons, permittivity and Born charges with their ground state (12 atoms, 72 k-points, further k-points of its own for the field's response): 29 s on 16 vCPUs (Intel Xeon).", "pydefect, finite-size charge corrections, 69 runs: 1 to 6 s each on 4 vCPUs, summing to 2.8 min.", "Its runs, timed or not, include those on the perfect crystal, and any on an element, but not those behind its hull of competing phases."]}}